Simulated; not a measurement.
{"series": "Core levels after adsorption of MeSH on the close-packed faces of bare metals", "what_changes": "the metal", "about": "These values are gathered from the members' own records, and the series may have further members that aren't given here. A pair of members is compared in the methods that have both. The methods disagree on it if two put it in opposite orders, each by more than any stated margin, and it's otherwise too close to tell if one is within that margin. Signs are counted likewise. A percentage is null where the mean size is within the margin. Agreement between methods doesn't show that they're right.", "quantities": [{"quantity": "S 2p3/2 binding energy from the Fermi level, in eV", "methods_and_checks": ["Plane-wave PAW DFT in VASP 6.6.1, as the difference of total energies with and without a core hole, corrected on a surface for the hole's periodic images. Each functional takes the same structure, which r²SCAN+rVV10 in our DFT code relaxed, mostly from a learned potential's proposal. Each element's binding energies are tied to one measured line, so the functionals' agreement on their size shows little, and it's their changes between members that test them. The runs have a frozen core, and on our test molecules r²SCAN's 2p shifts of Al, Si, P and S were on average 6 to 7% larger than all-electron PySCF's, by up to 0.6 eV, and some metals' were off by as large a share or more. A small shift whose initial- and final-state parts nearly cancel can be off by a larger one. A member with unlike atoms of an element gives the sort that its note names. Unless the quantity names an element, that atom can be of another element from one member to the next, as the one that binds comes first. Outside metals each face has its own zero, its vacuum level, so a change of binding energy between faces includes that of their potentials, and spectra wouldn't show it as it stands. Members can differ in their site and coverage, and their own records have the known errors."], "members": [{"member": "bare Co(0001)", "note": "2p3/2 of S in MeSH, bonded to H and C, and to 2 Co of the surface; its sort is unchecked against measurements", "r²SCAN": 163.98, "RPBE": 163.92, "PBEsol": 163.91}, {"member": "bare Cu(111)", "note": "2p3/2 of S in MeSH, bonded to H and C, and to Cu of the surface; its sort is unchecked against measurements", "r²SCAN": 163.78, "RPBE": 163.76, "PBEsol": 163.7}, {"member": "bare Mo(110)", "note": "2p3/2 of S in MeSH, bonded to H and C, and to 2 Mo of the surface; its sort is unchecked against measurements", "r²SCAN": 164.13, "RPBE": 164.1, "PBEsol": 164.1}, {"member": "bare Ru(0001)", "note": "2p3/2 of S in MeSH, bonded to H and C, and to 2 Ru of the surface; its sort is unchecked against measurements", "r²SCAN": 164.16, "RPBE": 164.12, "PBEsol": 164.12}, {"member": "bare Rh(111)", "note": "2p3/2 of S in MeSH, bonded to H and C, and to 2 Rh of the surface; its sort is unchecked against measurements", "r²SCAN": 164.17, "RPBE": 164.13, "PBEsol": 164.11}, {"member": "bare W(110)", "note": "2p3/2 of S in MeSH, bonded to H and C, and to 2 W of the surface; its sort is unchecked against measurements", "r²SCAN": 164.22, "RPBE": 164.19, "PBEsol": 164.19}, {"member": "bare Ir(111)", "note": "2p3/2 of S in MeSH, bonded to H and C, and to Ir of the surface; its sort is unchecked against measurements", "r²SCAN": 163.73, "RPBE": 163.73, "PBEsol": 163.67}], "agreement": {"margin": 0.1, "all methods": {"on_each_member's_sign": {"agree": 7, "disagree": 0}, "on_each_pair's_order": {"agree": 14, "disagree": 0, "too_close_to_tell": 7}}, "RPBE against r²SCAN": {"on_each_member's_sign": {"agree": 7, "disagree": 0}, "on_each_pair's_order": {"agree": 14, "disagree": 0, "too_close_to_tell": 7}, "mean_difference": -0.0314, "mean_absolute_difference_as_percent_of_the_mean_size": 0.0, "mean_absolute_difference_in_changes_between_members_as_percent_of_their_mean_size": 9.5}, "PBEsol against r²SCAN": {"on_each_member's_sign": {"agree": 7, "disagree": 0}, "on_each_pair's_order": {"agree": 14, "disagree": 0, "too_close_to_tell": 7}, "mean_difference": -0.0529, "mean_absolute_difference_as_percent_of_the_mean_size": 0.0, "mean_absolute_difference_in_changes_between_members_as_percent_of_their_mean_size": 10.3}}}, {"quantity": "shift from free MeSH's S bonded to H and C, in eV", "methods_and_checks": ["Plane-wave PAW DFT in VASP 6.6.1, as the difference of total energies with and without a core hole, corrected on a surface for the hole's periodic images. Each functional takes the same structure, which r²SCAN+rVV10 in our DFT code relaxed, mostly from a learned potential's proposal. Each element's binding energies are tied to one measured line, so the functionals' agreement on their size shows little, and it's their changes between members that test them. The runs have a frozen core, and on our test molecules r²SCAN's 2p shifts of Al, Si, P and S were on average 6 to 7% larger than all-electron PySCF's, by up to 0.6 eV, and some metals' were off by as large a share or more. A small shift whose initial- and final-state parts nearly cancel can be off by a larger one. A member with unlike atoms of an element gives the sort that its note names. Unless the quantity names an element, that atom can be of another element from one member to the next, as the one that binds comes first. Outside metals each face has its own zero, its vacuum level, so a change of binding energy between faces includes that of their potentials, and spectra wouldn't show it as it stands. Members can differ in their site and coverage, and their own records have the known errors."], "members": [{"member": "bare Co(0001)", "note": "2p3/2 of S in MeSH, bonded to H and C, and to 2 Co of the surface; counted from free MeSH's S bonded to H and C; its sort is unchecked against measurements", "r²SCAN": -0.47, "RPBE": -0.75, "PBEsol": -0.49}, {"member": "bare Cu(111)", "note": "2p3/2 of S in MeSH, bonded to H and C, and to Cu of the surface; counted from free MeSH's S bonded to H and C; its sort is unchecked against measurements", "r²SCAN": -0.83, "RPBE": -1.08, "PBEsol": -0.88}, {"member": "bare Mo(110)", "note": "2p3/2 of S in MeSH, bonded to H and C, and to 2 Mo of the surface; counted from free MeSH's S bonded to H and C; its sort is unchecked against measurements", "r²SCAN": -0.69, "RPBE": -0.91, "PBEsol": -0.66}, {"member": "bare Ru(0001)", "note": "2p3/2 of S in MeSH, bonded to H and C, and to 2 Ru of the surface; counted from free MeSH's S bonded to H and C; its sort is unchecked against measurements", "r²SCAN": -0.25, "RPBE": -0.46, "PBEsol": -0.21}, {"member": "bare Rh(111)", "note": "2p3/2 of S in MeSH, bonded to H and C, and to 2 Rh of the surface; counted from free MeSH's S bonded to H and C; its sort is unchecked against measurements", "r²SCAN": -0.15, "RPBE": -0.36, "PBEsol": -0.1}, {"member": "bare W(110)", "note": "2p3/2 of S in MeSH, bonded to H and C, and to 2 W of the surface; counted from free MeSH's S bonded to H and C; its sort is unchecked against measurements", "r²SCAN": -0.32, "RPBE": -0.58, "PBEsol": -0.4}, {"member": "bare Ir(111)", "note": "2p3/2 of S in MeSH, bonded to H and C, and to Ir of the surface; counted from free MeSH's S bonded to H and C; its sort is unchecked against measurements", "r²SCAN": -0.17, "RPBE": -0.37, "PBEsol": -0.19}], "agreement": {"margin": 0.1, "all methods": {"on_each_member's_sign": {"agree": 6, "disagree": 0, "too_close_to_tell": 1}, "on_each_pair's_order": {"agree": 16, "disagree": 0, "too_close_to_tell": 5}}, "RPBE against r²SCAN": {"on_each_member's_sign": {"agree": 7, "disagree": 0}, "on_each_pair's_order": {"agree": 17, "disagree": 0, "too_close_to_tell": 4}, "mean_difference": -0.233, "mean_absolute_difference_as_percent_of_the_mean_size": 56.6, "mean_absolute_difference_in_changes_between_members_as_percent_of_their_mean_size": 11.5}, "PBEsol against r²SCAN": {"on_each_member's_sign": {"agree": 6, "disagree": 0, "too_close_to_tell": 1}, "on_each_pair's_order": {"agree": 16, "disagree": 0, "too_close_to_tell": 5}, "mean_difference": -0.00714, "mean_absolute_difference_as_percent_of_the_mean_size": 10.1, "mean_absolute_difference_in_changes_between_members_as_percent_of_their_mean_size": 18.8}}}, {"quantity": "C 1s binding energy from the Fermi level, in eV", "methods_and_checks": ["Plane-wave PAW DFT in VASP 6.6.1, as the difference of total energies with and without a core hole, corrected on a surface for the hole's periodic images. Each functional takes the same structure, which r²SCAN+rVV10 in our DFT code relaxed, mostly from a learned potential's proposal. Each element's binding energies are tied to one measured line, so the functionals' agreement on their size shows little, and it's their changes between members that test them. The runs have a frozen core, and on our test molecules r²SCAN's 2p shifts of Al, Si, P and S were on average 6 to 7% larger than all-electron PySCF's, by up to 0.6 eV, and some metals' were off by as large a share or more. A small shift whose initial- and final-state parts nearly cancel can be off by a larger one. A member with unlike atoms of an element gives the sort that its note names. Unless the quantity names an element, that atom can be of another element from one member to the next, as the one that binds comes first. Outside metals each face has its own zero, its vacuum level, so a change of binding energy between faces includes that of their potentials, and spectra wouldn't show it as it stands. Members can differ in their site and coverage, and their own records have the known errors."], "members": [{"member": "bare Co(0001)", "note": "1s of C in MeSH, bonded to 3 H and S; its sort is unchecked against measurements", "r²SCAN": 285.08, "RPBE": 285.01, "PBEsol": 284.97}, {"member": "bare Cu(111)", "note": "1s of C in MeSH, bonded to 3 H and S; its sort is unchecked against measurements", "r²SCAN": 285.37, "RPBE": 285.33, "PBEsol": 285.26}, {"member": "bare Mo(110)", "note": "1s of C in MeSH, bonded to 3 H and S; its sort is unchecked against measurements", "r²SCAN": 285.09, "RPBE": 285.06, "PBEsol": 285.03}, {"member": "bare Ru(0001)", "note": "1s of C in MeSH, bonded to 3 H and S; its sort is unchecked against measurements", "r²SCAN": 284.97, "RPBE": 284.94, "PBEsol": 284.9}, {"member": "bare Rh(111)", "note": "1s of C in MeSH, bonded to 3 H and S; its sort is unchecked against measurements", "r²SCAN": 284.99, "RPBE": 284.95, "PBEsol": 284.89}, {"member": "bare W(110)", "note": "1s of C in MeSH, bonded to 3 H and S; its sort is unchecked against measurements", "r²SCAN": 285.01, "RPBE": 284.99, "PBEsol": 284.98}, {"member": "bare Ir(111)", "note": "1s of C in MeSH, bonded to 3 H and S; its sort is unchecked against measurements", "r²SCAN": 284.82, "RPBE": 284.82, "PBEsol": 284.74}], "agreement": {"margin": 0.1, "all methods": {"on_each_member's_sign": {"agree": 7, "disagree": 0}, "on_each_pair's_order": {"agree": 12, "disagree": 0, "too_close_to_tell": 9}}, "RPBE against r²SCAN": {"on_each_member's_sign": {"agree": 7, "disagree": 0}, "on_each_pair's_order": {"agree": 12, "disagree": 0, "too_close_to_tell": 9}, "mean_difference": -0.0329, "mean_absolute_difference_as_percent_of_the_mean_size": 0.0, "mean_absolute_difference_in_changes_between_members_as_percent_of_their_mean_size": 13.1}, "PBEsol against r²SCAN": {"on_each_member's_sign": {"agree": 7, "disagree": 0}, "on_each_pair's_order": {"agree": 12, "disagree": 0, "too_close_to_tell": 9}, "mean_difference": -0.08, "mean_absolute_difference_as_percent_of_the_mean_size": 0.0, "mean_absolute_difference_in_changes_between_members_as_percent_of_their_mean_size": 18.7}}}, {"quantity": "shift from free MeSH's C bonded to 3 H and S, in eV", "methods_and_checks": ["Plane-wave PAW DFT in VASP 6.6.1, as the difference of total energies with and without a core hole, corrected on a surface for the hole's periodic images. Each functional takes the same structure, which r²SCAN+rVV10 in our DFT code relaxed, mostly from a learned potential's proposal. Each element's binding energies are tied to one measured line, so the functionals' agreement on their size shows little, and it's their changes between members that test them. The runs have a frozen core, and on our test molecules r²SCAN's 2p shifts of Al, Si, P and S were on average 6 to 7% larger than all-electron PySCF's, by up to 0.6 eV, and some metals' were off by as large a share or more. A small shift whose initial- and final-state parts nearly cancel can be off by a larger one. A member with unlike atoms of an element gives the sort that its note names. Unless the quantity names an element, that atom can be of another element from one member to the next, as the one that binds comes first. Outside metals each face has its own zero, its vacuum level, so a change of binding energy between faces includes that of their potentials, and spectra wouldn't show it as it stands. Members can differ in their site and coverage, and their own records have the known errors."], "members": [{"member": "bare Co(0001)", "note": "1s of C in MeSH, bonded to 3 H and S; counted from free MeSH's C bonded to 3 H and S; its sort is unchecked against measurements", "r²SCAN": -1.51, "RPBE": -1.74, "PBEsol": -1.53}, {"member": "bare Cu(111)", "note": "1s of C in MeSH, bonded to 3 H and S; counted from free MeSH's C bonded to 3 H and S; its sort is unchecked against measurements", "r²SCAN": -1.38, "RPBE": -1.6, "PBEsol": -1.42}, {"member": "bare Mo(110)", "note": "1s of C in MeSH, bonded to 3 H and S; counted from free MeSH's C bonded to 3 H and S; its sort is unchecked against measurements", "r²SCAN": -1.88, "RPBE": -2.03, "PBEsol": -1.84}, {"member": "bare Ru(0001)", "note": "1s of C in MeSH, bonded to 3 H and S; counted from free MeSH's C bonded to 3 H and S; its sort is unchecked against measurements", "r²SCAN": -1.59, "RPBE": -1.74, "PBEsol": -1.53}, {"member": "bare Rh(111)", "note": "1s of C in MeSH, bonded to 3 H and S; counted from free MeSH's C bonded to 3 H and S; its sort is unchecked against measurements", "r²SCAN": -1.47, "RPBE": -1.62, "PBEsol": -1.43}, {"member": "bare W(110)", "note": "1s of C in MeSH, bonded to 3 H and S; counted from free MeSH's C bonded to 3 H and S; its sort is unchecked against measurements", "r²SCAN": -1.67, "RPBE": -1.86, "PBEsol": -1.71}, {"member": "bare Ir(111)", "note": "1s of C in MeSH, bonded to 3 H and S; counted from free MeSH's C bonded to 3 H and S; its sort is unchecked against measurements", "r²SCAN": -1.22, "RPBE": -1.37, "PBEsol": -1.22}], "agreement": {"margin": 0.1, "all methods": {"on_each_member's_sign": {"agree": 7, "disagree": 0}, "on_each_pair's_order": {"agree": 16, "disagree": 0, "too_close_to_tell": 5}}, "RPBE against r²SCAN": {"on_each_member's_sign": {"agree": 7, "disagree": 0}, "on_each_pair's_order": {"agree": 17, "disagree": 0, "too_close_to_tell": 4}, "mean_difference": -0.177, "mean_absolute_difference_as_percent_of_the_mean_size": 11.6, "mean_absolute_difference_in_changes_between_members_as_percent_of_their_mean_size": 15.7}, "PBEsol against r²SCAN": {"on_each_member's_sign": {"agree": 7, "disagree": 0}, "on_each_pair's_order": {"agree": 16, "disagree": 0, "too_close_to_tell": 5}, "mean_difference": 0.00571, "mean_absolute_difference_as_percent_of_the_mean_size": 2.2, "mean_absolute_difference_in_changes_between_members_as_percent_of_their_mean_size": 19.4}}}, {"quantity": "shift from the substrate's own line, of a surface atom that the species has changed, in eV", "methods_and_checks": ["Plane-wave PAW DFT in VASP 6.6.1, as the difference of total energies with and without a core hole, corrected on a surface for the hole's periodic images. Each functional takes the same structure, which r²SCAN+rVV10 in our DFT code relaxed, mostly from a learned potential's proposal. Each element's binding energies are tied to one measured line, so the functionals' agreement on their size shows little, and it's their changes between members that test them. The runs have a frozen core, and on our test molecules r²SCAN's 2p shifts of Al, Si, P and S were on average 6 to 7% larger than all-electron PySCF's, by up to 0.6 eV, and some metals' were off by as large a share or more. A small shift whose initial- and final-state parts nearly cancel can be off by a larger one. A member with unlike atoms of an element gives the sort that its note names. Unless the quantity names an element, that atom can be of another element from one member to the next, as the one that binds comes first. Outside metals each face has its own zero, its vacuum level, so a change of binding energy between faces includes that of their potentials, and spectra wouldn't show it as it stands. Members can differ in their site and coverage, and their own records have the known errors."], "members": [{"member": "bare Co(0001)", "note": "2p3/2 of surface Co bonded to 9 Co, and to S of the species; its own record has a doubt; its sort is unchecked against measurements", "r²SCAN": -0.08, "RPBE": -0.1, "PBEsol": -0.12}, {"member": "bare Cu(111)", "note": "2p3/2 of surface Cu bonded to 9 Cu, and to S of the species; its sort is unchecked against measurements", "r²SCAN": 0.0, "RPBE": 0.0, "PBEsol": 0.0}, {"member": "bare Mo(110)", "note": "3d5/2 of surface Mo bonded to 10 Mo, and to S of the species; its sort is unchecked against measurements", "r²SCAN": -0.17, "RPBE": -0.18, "PBEsol": -0.18}, {"member": "bare Ru(0001)", "note": "3d5/2 of surface Ru bonded to 9 Ru, and to S of the species; its sort is unchecked against measurements", "r²SCAN": -0.24, "RPBE": -0.23, "PBEsol": -0.22}, {"member": "bare Rh(111)", "note": "3d5/2 of surface Rh bonded to 9 Rh, and to S of the species; its sort is unchecked against measurements", "r²SCAN": -0.11, "RPBE": -0.13, "PBEsol": -0.14}, {"member": "bare W(110)", "note": "4f7/2 of surface W bonded to 10 W, and to S of the species; its sort is unchecked against measurements", "r²SCAN": -0.2, "RPBE": -0.19, "PBEsol": -0.18}, {"member": "bare Ir(111)", "note": "4f7/2 of surface Ir bonded to 9 Ir, and to S of the species; its sort is unchecked against measurements", "r²SCAN": -0.11, "RPBE": -0.12, "PBEsol": -0.12}], "agreement": {"margin": 0.1, "all methods": {"on_each_member's_sign": {"agree": 5, "disagree": 0, "too_close_to_tell": 2}, "on_each_pair's_order": {"agree": 5, "disagree": 0, "too_close_to_tell": 16}}, "RPBE against r²SCAN": {"on_each_member's_sign": {"agree": 5, "disagree": 0, "too_close_to_tell": 2}, "on_each_pair's_order": {"agree": 7, "disagree": 0, "too_close_to_tell": 14}, "mean_difference": -0.00571, "mean_absolute_difference_as_percent_of_the_mean_size": 8.8, "mean_absolute_difference_in_changes_between_members_as_percent_of_their_mean_size": null}, "PBEsol against r²SCAN": {"on_each_member's_sign": {"agree": 5, "disagree": 0, "too_close_to_tell": 2}, "on_each_pair's_order": {"agree": 5, "disagree": 0, "too_close_to_tell": 16}, "mean_difference": -0.00714, "mean_absolute_difference_as_percent_of_the_mean_size": 14.3, "mean_absolute_difference_in_changes_between_members_as_percent_of_their_mean_size": null}}}]}